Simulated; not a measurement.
{"property": "the equilibrium shape of a monolayer island, and the repulsion between steps, from series of vicinal faces", "crystal": "hcp Ti", "terrace": "(0001)", "series": ["Steps on Ti(0001), by the step's direction"], "method": "Plane-wave PAW DFT in VASP 6.6.1, in r²SCAN+rVV10, PBEsol, RPBE and LDA, with the dataset Ti_pv (made for PBE), a cutoff of 400 eV and 0.3 eV of first-order Methfessel–Paxton smearing, from which the energies are extrapolated to none. In rVV10, b is 11.95. PBEsol relaxed the atoms, keeping their symmetry, until no force passed 0.010 eV/Å, with rough real-space projectors and 9 to 24 k-points in the whole zone. Each method's energy is a single point on that structure, stretched to the method's own bulk lattice, on 48 to 120 k-points in PBEsol and as dense a mesh in the others. Each slab's energy includes a small correction for the truncation of its Ewald sum. The runs have no spin. There is no spin–orbit, zero-point or thermal term. No reconstruction was tried, though some real faces and edges have one. The slabs are about 18 Å thick.", "definitions": "A step's energy is that of a vicinal face, which is a regular staircase of steps one layer high, less that of its terraces, from flat slabs, for each length of step. Where an edge can end in several ways the lowest counts. The crystal's two sorts of layer take turns, so these energies are means for both, and the shape treats A and B steps as alike, though a real island has unequal sides. Elastic and dipolar forces between steps add a strength over the squared width to the lone step's energy. The fit takes that form. Its ± adds in quadrature its standard error, from few points, and its change when the terraces' energy comes from the two flat slabs of the nearest thicknesses in place of a line through all. It leaves out other errors that the points share. These terraces are narrow, and electronic interactions, which can have either sign, may outweigh that term, so a strength isn't resolved if it's within about three errors of zero, or if the energies change little more with the width than in the numerical checks. The ratios and the shape use each step's widest terraces, and not the fit. The shape is Wulff's construction for a large island one layer high at 0 K, from these directions alone. At real temperatures kinks round its corners.", "known_errors": "This method missed our check against eight ratios of step energies from measured island shapes, which are at finite temperature. r²SCAN+rVV10's median error was 14% (PBEsol 12%, LDA 10%, RPBE 21%), against our mark of 5%, and 15% for guessing that all steps are alike. It was within 7% on Cu(111), Cu(100), Al(111) and Pb(111), and 22% high on Pt(111). Those figures are for Al's first slabs, which were 18 Å thick. At 24 Å, with a denser k-mesh and wider smearing, r²SCAN+rVV10's ratio for Al(111) goes from 3% low to 7% low, which puts the wrong step lowest. In PBEsol tests, steps' energies on Cu(111), Cu(100), Ru(0001), Mo(110) and Ir(111) stayed within ±1.5% in slabs 16 to 24 Å thick. Al's were up to 17% higher at 18 Å than at 24 Å with a denser k-mesh and wider smearing. From 24 to 36 Å, four of Al's then stayed within ±3%. One on Ir(110) varied by ±9% from 18 to 30 Å, one on Pb(100) by ±10% from 18 to 24 Å, and one on Pb(111) by ±13% from 18 to 36 Å. On wide terraces of Cu and Ag, a k-mesh 1.7 times as dense each way moved them by 1 to 3%. So a ratio within about 5% of one isn't resolved.", "steps": {"the close-packed steps (A and B in turn)": {"vicinal_faces": ["(01-14)", "(01-16)", "(01-19)", "(0 1 -1 11)"], "terraces'_widths_in_PBEsol_ang": [5.0, 7.5, 11.3, 13.8], "energies_meV_per_ang": {"PBEsol": [94.1, 87.1, 81.8, 79.5], "RPBE": [78.4, 72.6, 67.7, 65.8], "LDA": [100.0, 92.7, 87.5, 84.8]}, "each_one's_largest_change_in_PBEsol_on_a_thinner_slab_or_a_coarser_k_mesh_meV_per_ang": [0.6, 2.3, 4.3, 4.7], "fitted_lone_step's_energy_meV_per_ang": {"r²SCAN+rVV10": "74.4 ± 1.2", "PBEsol": "78.5 ± 1.1", "RPBE": "64.9 ± 1.1", "LDA": "83.8 ± 1.2"}, "fitted_strength_of_repulsion_meV_ang": {"r²SCAN+rVV10": "412 ± 38", "PBEsol": "408 ± 51", "RPBE": "369 ± 50", "LDA": "411 ± 53"}, "sides_that_symmetry_makes_alike": 6, "share_of_the_island's_outline_percent": {"r²SCAN+rVV10": 100, "PBEsol": 100, "RPBE": 100, "LDA": 100}}, "the open step along [1-100]": {"vicinal_faces": ["(11-24)", "(11-27)", "(11-29)", "(1 1 -2 11)"], "terraces'_widths_in_PBEsol_ang": [2.9, 5.1, 6.5, 8.0], "energies_meV_per_ang": {"r²SCAN+rVV10": [134.3], "PBEsol": [133.9, 111.5, 102.9, 97.6], "RPBE": [112.9, 96.2, 85.8, 81.0], "LDA": [142.2, 116.3, 109.4, 104.2]}, "each_one's_largest_change_in_PBEsol_on_a_thinner_slab_or_a_coarser_k_mesh_meV_per_ang": [2.9, 2.3, 0.9, 2.0], "fitted_lone_step's_energy_meV_per_ang": {"r²SCAN+rVV10": "86.9 ± 2.7", "PBEsol": "95.1 ± 2.5", "RPBE": "79.8 ± 3.5", "LDA": "100.7 ± 1.6"}, "fitted_strength_of_repulsion_meV_ang": {"r²SCAN+rVV10": "414 ± 43", "PBEsol": "333 ± 39", "RPBE": "300 ± 57", "LDA": "344 ± 24"}, "sides_that_symmetry_makes_alike": 6, "share_of_the_island's_outline_percent": {"r²SCAN+rVV10": 0, "PBEsol": 0, "RPBE": 0, "LDA": 0}}}, "lowest_step": {"r²SCAN+rVV10": "the close-packed steps (A and B in turn)", "PBEsol": "the close-packed steps (A and B in turn)", "RPBE": "the close-packed steps (A and B in turn)", "LDA": "the close-packed steps (A and B in turn)"}, "ratios_of_energies_to_that_of_the close-packed steps (A and B in turn)": {"the open step along [1-100]": {"r²SCAN+rVV10": 1.19, "PBEsol": 1.23, "RPBE": 1.23, "LDA": 1.23}}, "island's_greatest_width_divided_by_its_least": {"r²SCAN+rVV10": 1.15, "PBEsol": 1.15, "RPBE": 1.15, "LDA": 1.15}, "bulk_lattices_ang": {"r²SCAN+rVV10": {"a": 2.929, "c": 4.629}, "PBEsol": {"a": 2.9, "c": 4.59}, "RPBE": {"a": 2.965, "c": 4.694}, "LDA": {"a": 2.864, "c": 4.539}}, "doubts": ["Some of these results are doubtful; see the notes after them."], "failures": ["There is no result for the trial with spin. Its self-consistent calculation in r²SCAN+rVV10 didn't converge."], "notes_on_the_results": {"doubts": ["Of the (01-14) face: In r²SCAN+rVV10, spin lowered most clean stepped slabs of this surface. Its trial failed here, so that method's values may not be of its lowest state.", "Of the (01-16) face: In r²SCAN+rVV10, spin lowers the thinner slab by 119 meV for each period of step, so that method's values, which are without spin, aren't of its lowest state. The other methods weren't tried with spin.", "Of the (01-19) face: In r²SCAN+rVV10, spin lowers the thinner slab by 250 meV for each period of step, so that method's values, which are without spin, aren't of its lowest state. The other methods weren't tried with spin.", "Of the (0 1 -1 11) face: In r²SCAN+rVV10, spin lowers the thinner slab by 343 meV for each period of step, so that method's values, which are without spin, aren't of its lowest state. The other methods weren't tried with spin.", "Of the (11-24) face: In r²SCAN+rVV10, spin lowers the thinner slab by 142 meV for each period of step, so that method's values, which are without spin, aren't of its lowest state. The other methods weren't tried with spin.", "Of the (11-27) face: In r²SCAN+rVV10, spin lowered most clean stepped slabs of this surface. Its trial failed here, so that method's values may not be of its lowest state.", "Of the (11-29) face: In r²SCAN+rVV10, spin lowers the thinner slab by 187 meV for each period of step, so that method's values, which are without spin, aren't of its lowest state. The other methods weren't tried with spin.", "Of the (1 1 -2 11) face: In r²SCAN+rVV10, spin lowers the thinner slab by 255 meV for each period of step, so that method's values, which are without spin, aren't of its lowest state. The other methods weren't tried with spin."]}, "run_times": ["r²SCAN+rVV10 fit of a bulk lattice, in VASP (2 atoms): 1,013 s on 16 vCPUs (AMD EPYC).", "PBEsol fit of a bulk lattice, in VASP (2 atoms): 333 s on 16 vCPUs (AMD EPYC).", "RPBE fit of a bulk lattice, in VASP (2 atoms): 161 s on 16 vCPUs (AMD EPYC).", "LDA fit of a bulk lattice, in VASP (2 atoms): 251 s on 16 vCPUs (AMD EPYC).", "PBEsol relaxation of a slab, in VASP, 14 runs (32 to 86 atoms): 493 to 5,859 s each on 32 vCPUs (AMD EPYC, Intel Xeon).", "r²SCAN+rVV10 single point of a slab, in VASP, 18 runs (32 to 86 atoms): 460 to 17,495 s each on 32 vCPUs (AMD EPYC, Intel Xeon).", "PBEsol relaxation of a slab, in VASP, 11 runs (3 to 22 atoms): 34 to 624 s each on 16 vCPUs (AMD EPYC, Intel Xeon).", "r²SCAN+rVV10 single point of a slab, in VASP, 11 runs (3 to 22 atoms): 139 to 1,280 s each on 16 vCPUs (AMD EPYC, Intel Xeon).", "PBEsol single point of a slab, in VASP, 22 runs (32 to 86 atoms): 443 to 11,181 s each on 32 vCPUs (AMD EPYC, Intel Xeon).", "PBEsol single point of a slab, in VASP, 11 runs (3 to 22 atoms): 32 to 782 s each on 16 vCPUs (AMD EPYC, Intel Xeon).", "RPBE single point of a slab, in VASP, 8 runs (32 to 86 atoms): 776 to 10,275 s each on 32 vCPUs (AMD EPYC, Intel Xeon).", "RPBE single point of a slab, in VASP, 9 runs (3 to 11 atoms): 46 to 344 s each on 16 vCPUs (AMD EPYC, Intel Xeon).", "LDA single point of a slab, in VASP, 8 runs (32 to 86 atoms): 664 to 11,644 s each on 32 vCPUs (AMD EPYC).", "LDA single point of a slab, in VASP, 9 runs (3 to 11 atoms): 37 to 457 s each on 16 vCPUs (AMD EPYC).", "single point of a slab in VASP, with no result: 5,167 s on 16 vCPUs (AMD EPYC).", "PBEsol relaxation of a slab, in VASP, which ended unfinished (54 atoms): 7,215 s on 32 vCPUs (AMD EPYC).", "single point of a slab in VASP, with no result: 6,466 s on 32 vCPUs (AMD EPYC)."]}